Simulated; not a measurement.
{"formula": "Cr5Rh6Ge", "space_group": "Immm", "property": "plasma frequency and Fermi velocity", "method": {"name": "r²SCAN", "program": "The DFT code and BoltzTraP2 26.3.1", "known_error": "In our tests on 28 metals, its plasma frequencies missed the measured ones by 13% in the median and were mostly too high, most of all in the magnets Fe and FeSn, at 1.7 and 2.6 times the measured."}, "notes": ["BoltzTraP2 interpolated the bands from 1938 irreducible k-points. The sums over the Fermi surface are at 300 K, without spin–orbit coupling. The plasma frequency is Drude's, unscreened. All electrons are taken to have one mean free path λ, which isn't calculated. Correlations that make electrons heavier are left out.", "These are the figures of the magnetic order that is given, and can change much with that order.", "The remaining notes are on the crystal's structure and ground state.", "r²SCAN can give a metal moments that are too large, or that the real one lacks, and can choose the wrong order.", "r²SCAN's large moments on Cr made several metals' volumes over 5% too large in our tests."], "values": {"plasma_frequency_eV": 2.73, "rms_fermi_velocity_1e5_m_per_s": 2.25, "resistivity_times_mean_free_path_1e-16_ohm_m2": 16.3, "lowest_plasma_frequency_eV": 1.94, "highest_plasma_frequency_eV": 3.08, "resistivity_times_mean_free_path_along_best_axis_1e-16_ohm_m2": 12.7, "resistivity_times_mean_free_path_along_worst_axis_1e-16_ohm_m2": 31.2}, "structure": {"cell": {"a": 3.961, "b": 6.999, "c": 11.794}, "sites": [["Cr", "2a", 0, 0, 0], ["Cr", "4i", 0, 0, 0.3156], ["Cr", "4j", 0.5, 0, 0.1534], ["Rh", "4h", 0, 0.2223, 0.5], ["Rh", "8l", 0, 0.2641, 0.1667], ["Ge", "2d", 0.5, 0, 0.5]], "relaxed_in": "r²SCAN", "starting_structure": "a calculated one from the Alexandria database"}, "ground_state": {"method": "r²SCAN", "program": "dft", "energy_above_hull_meV_per_atom": 0, "magnetic_order": "antiferromagnetic"}, "notes_on_the_results": {"notes": ["The plasma frequency is 3.08 eV along a, 3.01 along b and 1.94 along c, with a root mean square of 2.73. On their own k-mesh, these sums have 0.77 states per eV and atom at the Fermi level.", "The resistivity times λ is 12.7 × 10⁻¹⁶ Ω m² along a, 13.6 along b and 31.2 along c, with a harmonic mean of 16.3."]}, "run_times": {"this_property": ["r²SCAN single point with band energies, 23 runs (24 atoms, 270 k-points, spin-polarised): from 26 s (bands at 50 k-points) to 3.7 min (bands at 160 k-points) on 16 vCPUs, summing to 33 min.", "BoltzTraP2, band interpolation and Boltzmann transport, 5 runs (24 atoms): from 7 s (32 bands, 50 irreducible k-points) to 41 s (34 bands, 1,938 irreducible k-points) on 4 vCPUs (AMD EPYC), summing to 78 s.", "Together these used 8.8 vCPU-hours."]}}